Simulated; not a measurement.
{"formula": "BaMn2Ti2O7", "space_group": "Imm2", "property": "magnetic ordering temperature, exchange couplings and magnons", "method": {"name": "r²SCAN linear response, with a classical Monte Carlo", "program": "The DFT code and UppASD 6.0.2"}, "notes": ["These values belong to the calculated collinear order, which may well not be the real one, and another order would have others.", "The spins are turned slightly, with all the electrons free to relax, and the energy is mapped on E = −Σ J e·e over pairs of unit vectors, so a positive J favours parallel spins.", "The response leaves out the U with which the crystal was relaxed.", "The model leaves out anisotropy, which can hold a collinear order against a small gain.", "The Curie–Weiss temperature is much rougher than an ordering temperature, and can have the wrong sign where couplings compete.", "A coupling's neighbours are the number of such pairs that an atom of its first site has, on average.", "With the same couplings, quantum spins S would have mean-field and Curie–Weiss temperatures (S + 1)/S times as large as these classical ones.", "The remaining notes are on the crystal's structure and ground state.", "In our tests on oxides of divalent Mn or Ni, the gap in r²SCAN with a U was mostly too narrow, by up to 1.8 eV.", "r²SCAN+U can choose the wrong magnetic order, or give one to a crystal that really has none."], "caution": "Some of these results are doubtful; see the notes after them.", "structure": {"cell": {"a": 3.892, "b": 15.93, "c": 5.184}, "sites": [["Ba", "2a", 0, 0, 0], ["Mn", "4d", 0, 0.2626, 0.4666], ["Ti", "4d", 0, 0.3882, 0.9871], ["O", "2b", 0, 0.5, 0.8574], ["O", "4d", 0, 0.1176, 0.4253], ["O", "4d", 0, 0.2725, 0.8643], ["O", "4d", 0, 0.3883, 0.3318]], "relaxed_in": "r²SCAN+U (U = 1.7 eV on Mn and 1.4 eV on Ti)", "starting_structure": "a calculated one from the Alexandria database"}, "values": {"neel_temperature_K": null, "mean_field_temperature_K": null, "curie_weiss_temperature_K": -421, "model_keeps_the_order": false, "magnon_bandwidth_meV": null, "mean_spins_with_what_they_induce_μB": {"Mn": 4.95}, "chief_couplings": [{"pair": "Mn–Mn", "distance_Å": 3.27, "neighbours": 4, "spins": "opposed", "J_meV": -18.5}, {"pair": "Mn–Mn", "distance_Å": 3.89, "neighbours": 2, "spins": "parallel", "J_meV": -11.8}, {"pair": "Mn–Mn", "distance_Å": 5.18, "neighbours": 2, "spins": "parallel", "J_meV": -5.2}, {"pair": "Mn–Mn", "distance_Å": 7.56, "neighbours": 1, "spins": "opposed", "J_meV": -0.27}]}, "ground_state": {"method": "r²SCAN+U", "program": "dft", "energy_above_hull_meV_per_atom": 47, "magnetic_order": "antiferromagnetic"}, "notes_on_the_results": {"notes": ["In this calculation it is an insulator.", "All of one atom's couplings add up to: Mn +40.4 meV. In such a sum each counts as positive where it favours this order. The model fades them out between 7 and 14 Å, and each sum is of the faded ones, though the chief couplings are given whole. In the model, parallel spins lie 75 meV per spin above this order, with the structure held.", "Cooled in UppASD, the model ends in a spiral or canted state, 1.0 meV per spin below this order. That gain is 4.9% of the cooled state's energy. In that state the Mn–Mn pairs at 3.27 Å that are opposed in this order have a mean cosine of −0.78, and the Mn–Mn pairs at 3.89 Å that are parallel in this order have a mean cosine of +0.22.", "In a classical Monte Carlo (UppASD) the cooled state orders at 35 K, against 164 K in mean field. Since that state isn't the collinear order that was calculated, neither of its temperatures is given as a value. Couplings from small turns may not hold so far from the calculated order, so they suggest only that turning some spins would lower it. In one direction its order has next to no stiffness, since its layers or chains are hardly coupled or since couplings cancel, and a lone layer or chain of such spins never quite orders. So the Monte Carlo's figure is only an estimate: the temperature at which the order spreads across the finite sample that was simulated, or across one of its layers. Whether and where the real crystal orders would depend on its anisotropy and on quantum fluctuations, which are left out.", "The response is on a k-mesh of 144 points, with a smearing of 0.05 eV.", "For Cr, Mn, Fe and Ni, r²SCAN's couplings are usually too strong (judging by Alaei et al., arXiv:2504.15764). Classical spins order too low, which partly hides that in the temperature."]}, "run_times": {"this_property": ["r²SCAN single point (12 atoms, 96 k-points, spin-polarised, light settings): 17 s on 4 vCPUs (AMD EPYC).", "r²SCAN single point with exchange couplings (12 atoms, 144 k-points, spin-polarised): 2.7 min on 16 vCPUs (Intel Xeon).", "UppASD, classical Heisenberg Monte Carlo temperature scan with the model's ground state (2 spins and 146 couplings per cell, supercells of some thousands of spins): 7.2 min on 2 vCPUs (AMD EPYC).", "Together these used 59 vCPU-minutes."]}}